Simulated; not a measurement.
{"formula": "Cu6Si", "space_group": "R-3m", "property": "Bader charges", "method": {"name": "r²SCAN, with Bader's analysis of the density", "program": "our DFT code", "known_error": "In our tests on over 100 crystals, our DFT code's and VASP's mean charges of an element differed by 0.01 e in the median, and by about 0.3 e at most, in perchlorates, where our DFT code's match a calculation with all the electrons."}, "notes": ["Sites are numbered by element in the order of the structure's list, and are given only where an element's atoms differ by 0.05 e or more.", "A Bader charge is not an oxidation state: in a salt it's usually smaller, and in an alloy it also counts how the atoms share the space.", "Our own script averages the atoms' charges, and gives any maximum of the density on a bond between two like atoms of a non-metal or metalloid to those atoms.", "Electrons between the atoms, as in an electride, count as an atom's unless the density has a maximum there."], "values": {"mean_charges_e": {"Cu": -0.01, "Si": 0.07}, "charges_of_unlike_sites_e": {"Cu1": -0.03, "Cu2": -0.05, "Cu3": 0.04}, "mean_basin_volumes_Å3": {"Cu": 11.3, "Si": 13.2}}, "structure": {"cell": {"a": 4.034, "c": 17.26}, "sites": [["Cu", "6c", 0, 0, 0.1405], ["Cu", "6c", 0, 0, 0.2868], ["Cu", "6c", 0, 0, 0.4297], ["Si", "3a", 0, 0, 0]], "relaxed_in": "r²SCAN", "starting_structure": "a calculated one from the Alexandria database"}, "ground_state": {"method": "r²SCAN", "program": "our DFT code", "energy_above_hull_meV_per_atom": 45, "magnetic_order": "none"}, "run_times": {"this_property": ["Our DFT code, r²SCAN single point with Bader charges (7 atoms, 1,323 k-points): 22 s on 4 vCPUs (AMD EPYC)."]}}